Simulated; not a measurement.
{"formula": "URuGa", "space_group": "P-62m", "property": "orbital make-up of the electronic states", "method": {"name": "r²SCAN, with Löwdin's projections of the states", "program": "our DFT code", "known_error": "In our tests on 61 crystals, our DFT code and VASP agreed within 0.05 eV on a centre and 1 point on a share nine times in ten, but another choice of orbitals often changes a share by 10 to 60% of itself, and typically moves a centre by 0.1 eV, or by 0.3 for an early metal's d and 0.7 for a metal's p."}, "notes": ["Our DFT code projects the states on free atoms' orbitals, made orthogonal by Löwdin's method, and our own script averages over energy, so counts and shares are approximate.", "A shell's centre is the mean energy of the middle 80% of its filled states, over all its element's atoms, and its marks are the means around their 10% and 90% points. Its count includes its share of the bonds, so a formally empty shell has one too.", "Energies are from the Fermi level, and states are counted down to −12 eV, or −17 for U 6d, Ga 4s and Ga 4p. A shell may have gaps between its marks, so its centre is a mean and needn't be a level. Weight in a distant band can pull a mark far out, and the centre too.", "In reality the 5f states of U are much changed by spin–orbit coupling and by correlation, which are left out, so their figures are only a rough guide.", "Densities of states are of both spins, and are converged to about 5%, except beside narrow peaks and in dips. Those at the Fermi level are averaged over about 0.1 eV, so beside a steep edge they take in its tail.", "The rest of the states lies in shells that aren't named, such as most elements' outer s, or in no orbital, as between the atoms. Most metals' empty p shells aren't projected on, so their neighbours' counts and shares take in part of that weight.", "The d shell of U is wide enough to take in part of the neighbours' states, so its weight in the filled states and at the Fermi level can be too high.", "The remaining notes are on the crystal's structure and ground state.", "A partly filled 5f shell has several states in r²SCAN, and a calculation can end in one that is up to 0.1 eV per atom above the lowest, with another gap and another ranking of the magnetic orders. In our tests, r²SCAN's volumes for metals with moments on uranium ran from 4% too small to 7% too large.", "DFT can miss strong correlation in the 5f bands of uranium, so the real states at the Fermi level may be quite different.", "r²SCAN can give a metal moments that are too large, or that the real one lacks, and can choose the wrong order."], "caution": "The crystal's structure or ground state is in some doubt; see the notes after the results.", "structure": {"cell": {"a": 6.858, "c": 4.047}, "sites": [["U", "3f", 0.4249, 0, 0], ["Ru", "1a", 0, 0, 0], ["Ru", "2d", "1/3", "2/3", 0.5], ["Ga", "3g", 0.7648, 0, 0.5]], "relaxed_in": "r²SCAN", "starting_structure": "a calculated one from the Materials Project"}, "values": {"filled_shells": {"U 6d": {"electrons_per_atom": 2.8, "centre_eV": -2.69, "lower_mark_eV": -6.0, "upper_mark_eV": -0.4}, "U 5f": {"electrons_per_atom": 2.8, "centre_eV": -0.89, "lower_mark_eV": -2.5, "upper_mark_eV": -0.2}, "Ru 4d": {"electrons_per_atom": 7.2, "centre_eV": -2.41, "lower_mark_eV": -4.0, "upper_mark_eV": -1.1}, "Ga 4s": {"electrons_per_atom": 1.0, "centre_eV": -6.66, "lower_mark_eV": -8.7, "upper_mark_eV": -2.1}, "Ga 4p": {"electrons_per_atom": 1.9, "centre_eV": -2.81, "lower_mark_eV": -5.9, "upper_mark_eV": -0.4}}, "states_at_the_fermi_level_per_eV_per_atom": 0.94, "mean_states_per_eV_per_atom_in_ranges_from_the_fermi_level": {"−1.5 to 0 eV": 1.06, "−0.3 to 0 eV": 1.15, "0 to 0.3 eV": 1.03, "0 to 1.5 eV": 1.45}, "shares_at_the_fermi_level_percent": {"U 5f": 48, "U 6d": 19, "Ru 4d": 15, "Ga 4p": 13, "Ga 4s": 1, "the rest": 5}, "states_at_the_fermi_level_per_eV_per_atom_of_its_element": {"U 6d": 0.54, "U 5f": 1.35, "Ru 4d": 0.41, "Ga 4s": 0.04, "Ga 4p": 0.36}}, "ground_state": {"method": "r²SCAN", "program": "our DFT code", "energy_above_hull_meV_per_atom": 0, "magnetic_order": "ferromagnetic"}, "notes_on_the_results": {"notes": ["Within 1.5 eV of the Fermi level the density of states, per eV and atom and averaged over about 0.1 eV, is highest (3.20) at +1.45 eV. Within 1.5 eV of the Fermi level it is lowest (0.57) at the lower end of that range.", "The remaining notes are on the crystal's structure and ground state.", "The ground state's moments on uranium are the spins alone, without the orbital moments that spin–orbit coupling brings. The real moments on uranium, and their order, may be quite different, and in many such metals they vanish."]}, "run_times": {"this_property": ["Our DFT code, r²SCAN single point with density of states (9 atoms, 324 k-points, 1,936-point k-mesh for the density of states, spin-polarised): 64 s on 16 vCPUs (AMD EPYC)."]}}